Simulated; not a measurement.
{"formula": "Ba2CuAuO4", "space_group": "P4/mmm", "property": "magnetic moments under pressure", "method": {"name": "r²SCAN, from cells of slightly less and more volume with the shape and atoms relaxed, at 0 K", "program": "dft", "known_error": "In our tests of r²SCAN on three strongly magnetic metals, the net moment's fall with pressure was within 12% of the measured one in two of them, but three times too small in YFe₂, and in 29 crystals whose d ln m/d ln V was 1 or more, another meta-GGA found no magnetic order in half, and typically differed by a factor of two in the rest."}, "notes": ["The values leave out spin–orbit coupling.", "The remaining notes are on the crystal's structure and ground state.", "r²SCAN binds monovalent Cu in oxides too weakly against divalent Cu and the metal, by about 0.1 eV for each Cu atom in our test against measurement. So it makes Cu₂O unstable against CuO and Cu, though the real one is stable.", "Without a U, r²SCAN can turn an insulating oxide or halide with moments into a metal.", "r²SCAN can give a metal moments that are too large, or that the real one lacks, and can choose the wrong order."], "caution": "Some of these results are doubtful; see the notes after them.", "values": {"log_moment_slope_with_log_volume": null, "hydrostatic_bulk_modulus_GPa": 75.5}, "structure": {"cell": {"a": 3.826, "c": 9.207}, "sites": [["Ba", "2g", 0, 0, 0.2177], ["Cu", "1c", 0.5, 0.5, 0], ["Au", "1d", 0.5, 0.5, 0.5], ["O", "2f", 0, 0.5, 0], ["O", "2h", 0.5, 0.5, 0.2865]], "relaxed_in": "r²SCAN", "starting_structure": "a calculated one, made by putting other elements into a structure from the Materials Project or the Crystallography Open Database and relaxing it with the learned potential PET-OMat"}, "ground_state": {"method": "r²SCAN", "program": "dft", "energy_above_hull_meV_per_atom": 34, "magnetic_order": "ferromagnetic", "kind_of_order_is_decided_in_this_method": false}, "notes_on_the_results": {"notes": ["With 2% less and more volume (steps of 0.02 in ln V), and the shape and atoms relaxed, in the same magnetic order, the pressure changes by +1.52 and −1.50 GPa, which is a bulk modulus of 75.5 GPa. Each 1% of volume changes a by 0.26% and c by 0.49%.", "The integral of the spin density's size, which is 0.10 μB per atom, changes by −14.00% when squeezed and by +5.69% when stretched. Those make no single slope, as where the spin state changes. The squeezed side alone gives a d ln m/d ln V of 7.00 and the stretched side 2.84, and neither counts as a result.", "The remaining notes are on the crystal's structure and ground state.", "The magnetic order is undecided, since the lowest states are too close to rank with confidence."]}, "run_times": {"this_property": ["r²SCAN relaxation in a fixed cell, 7 runs (8 atoms, 648 k-points, spin-polarised): from 15 s (2 steps) to 24 s (4 steps) on 16 vCPUs (AMD EPYC), summing to 2.3 min."]}}